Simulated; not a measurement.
{"formula": "Ca3Au4Al7", "space_group": "C2/m", "property": "relaxed structure and formation energy", "method": {"name": "r²SCAN", "program": "our DFT code", "known_error": "On alloys and other crystals with few anions or none in our tests, it missed measured formation enthalpies by 0.05 eV per atom and volumes by 1.5% on average. Its competing phases and elements may have used any of our builds. Put on one zero, their energies agreed within 0.13 meV per atom in nine of ten, but about one magnetic run in fifty ended in another state."}, "notes": ["A learned potential took the relaxation's first steps, and DFT finished it. No distortion of lower symmetry was looked for, except any that an order of spins or orbitals brings, so the crystal may be unstable against one.", "The values with spin–orbit coupling rest on a further run, with no atom moved. All the others leave it out. In our tests on six compounds, our DFT code and VASP differed by 0.01 eV per atom on average in the coupling's effect on the formation energy.", "The hull is built from a list of measured and predicted phases of these elements, in the same method. Most of those were relaxed by a learned potential and then loosely by DFT, which in a few left the potential's cell as it was.", "In our tests the cohesive energies of 22 transition metals missed by 0.4 eV per atom on average, and a compound carries its elements' errors in proportion.", "The states at the Fermi level are averaged over about 0.1 eV.", "A label such as Ca1 counts that element's sites, in the structure's order.", "The formation energy is relative to fcc Ca, fcc Au and fcc Al.", "Our list of phases has no other structure of this formula, so none was compared."], "values": {"formation_energy_eV_per_atom": -0.619, "energy_above_hull_meV_per_atom": 16, "cohesive_energy_eV_per_atom": 3.84, "band_gap_eV": 0.0, "states_at_fermi_level_per_eV_per_atom": 0.35, "unenhanced_sommerfeld_coefficient_mJ_per_K2_per_mol_of_atoms": 0.83, "density_g_per_cm3": 6.69, "volume_Å3_per_atom": 19.46, "magnetic_order": "none", "formation_energy_with_spin_orbit_eV_per_atom": -0.645, "band_gap_with_spin_orbit_eV": 0.0, "states_at_fermi_level_with_spin_orbit_per_eV_per_atom": 0.35, "dimensions_of_bonding": 3, "is_polar": false, "nearest_neighbours_Å": {"Au–Al": 2.6, "Ca–Au": 3.07}, "neighbours": {"Ca1": "6 Au (2 at 3.07 and 4 at 3.26 Å) and 10 Al (2 at 3.31, 4 at 3.46 and 4 at 3.59 Å)", "Ca2": "4 Au (2 at 3.08 and 2 at 3.17 Å) and 10 Al at 3.13 to 3.35 Å", "Au1": "6 Al at 2.60 to 2.71 Å and 3 Ca (1 at 3.07 and 2 at 3.17 Å)", "Au2": "5 Al at 2.60 to 2.73 Å and 4 Ca (2 at 3.08 and 2 at 3.26 Å)", "Al1": "2 Au at 2.70 Å, 6 Al (2 at 2.89 and 4 at 2.93 Å) and 4 Ca at 3.34 Å [cuboctahedron]", "Al2": "3 Au (2 at 2.61 and 1 at 2.73 Å), 3 Al (2 at 2.88 and 1 at 2.89 Å) and 4 Ca (2 at 3.17, 1 at 3.27 and 1 at 3.31 Å)", "Al3": "4 Au (2 at 2.60, 1 at 2.65 and 1 at 2.68 Å), 1 Al at 2.77 Å and 5 Ca (2 at 3.13, 1 at 3.35 and 2 at 3.46 Å) [2 more Al at 3.39 Å]", "Al4": "3 Au (1 at 2.60 and 2 at 2.71 Å), 5 Al (1 at 2.77, 2 at 2.88 and 2 at 2.93 Å) and 4 Ca (1 at 3.19, 1 at 3.24 and 2 at 3.59 Å)"}, "shortest_distances_of_other_pairs_Å": {"Ca–Ca": 3.97}, "lowest_mixture_of_other_formulas": [{"formula": "Ca2Au3Al4", "space_group": "Pnma", "share_of_atoms": 0.643, "formation_energy_eV_per_atom": -0.687, "structure_is_by_analogy": true}, {"formula": "CaAuAl3", "space_group": "I4mm", "share_of_atoms": 0.357, "formation_energy_eV_per_atom": -0.54, "structure_is_from": "the Materials Project"}], "energy_above_that_mixture_meV_per_atom": 16}, "structure": {"cell": {"a": 15.944, "b": 4.334, "c": 9.66, "beta": 125.3}, "sites": [["Ca", "2a", 0, 0, 0], ["Ca", "4i", 0.3051, 0, 0.3047], ["Au", "4i", 0.1211, 0, 0.8425], ["Au", "4i", 0.3397, 0, 0.7179], ["Al", "2c", 0, 0, 0.5], ["Al", "4i", 0.1485, 0, 0.4197], ["Al", "4i", 0.3222, 0, 0.9748], ["Al", "4i", 0.4969, 0, 0.701]], "relaxed_in": "r²SCAN", "before_relaxation": {"source": "a calculated one from the Alexandria database", "space_group": "C2/m", "cell": {"a": 16.063, "b": 4.344, "c": 9.782, "beta": 125.36}, "sites": [["Ca", "2a", 0, 0, 0], ["Ca", "4i", 0.3062, 0, 0.3057], ["Au", "4i", 0.1212, 0, 0.8415], ["Au", "4i", 0.3404, 0, 0.7205], ["Al", "2c", 0, 0, 0.5], ["Al", "4i", 0.1484, 0, 0.4228], ["Al", "4i", 0.3225, 0, 0.9751], ["Al", "4i", 0.4962, 0, 0.6986]]}}, "notes_on_the_results": {"notes": ["The relaxed crystal is itself among the listed phases, one from Alexandria.", "No moments survive from a start with parallel spins."]}, "run_times": {"relaxation_and_ground_state": ["The learned potential PET-MAD, first guess at the structure, which DFT may not use (14 atoms): 9 s on 4 vCPUs (AMD EPYC).", "Our DFT code, r²SCAN single point, 2 runs (14 atoms): 16 s (135 k-points, light settings) and 18 s (40 k-points, spin-polarised) on 4 vCPUs (AMD EPYC).", "Our DFT code, r²SCAN single point, 2 runs (14 atoms): 11 s (135 k-points, spin-polarised, light settings) and 14 s (375 k-points) on 16 vCPUs (AMD EPYC).", "Our DFT code, r²SCAN relaxation (14 atoms, 135 k-points, 6 steps): 11 s on 16 vCPUs (AMD EPYC).", "Our DFT code, r²SCAN single point with band energies (14 atoms, 160 k-points, bands at 241 k-points): 13 s on 16 vCPUs (AMD EPYC).", "Our DFT code, r²SCAN single point with density of states (14 atoms, 81 k-points, 648-point k-mesh for the density of states): 10 s on 16 vCPUs (AMD EPYC).", "Our DFT code, r²SCAN+SOC single point with density of states (14 atoms, 81 k-points, 648-point k-mesh for the density of states): 49 s on 16 vCPUs (AMD EPYC).", "Together these used 32 vCPU-minutes."]}}